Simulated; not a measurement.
{"formula": "SbO2", "space_group": "C2/c", "property": "relaxed structure and formation energy", "method": {"name": "r²SCAN", "program": "our DFT code", "known_error": "On oxides and halides in our tests, it missed measured formation enthalpies by 0.07 eV per atom and volumes by 1% on average. Its competing phases and elements may have used any of our builds. Put on one zero, their energies agreed within 0.13 meV per atom in nine of ten, but about one magnetic run in fifty ended in another state."}, "notes": ["A learned potential took the relaxation's first steps, and DFT finished it. No distortion of lower symmetry was looked for, except any that an order of spins or orbitals brings, so the crystal may be unstable against one.", "The values with spin–orbit coupling rest on a further run, with no atom moved. All the others leave it out. In our tests on six compounds, our DFT code and VASP differed by 0.01 eV per atom on average in the coupling's effect on the formation energy.", "The hull is built from a list of measured and predicted phases of these elements, in the same method. Most of those were relaxed by a learned potential and then loosely by DFT, which in a few left the potential's cell as it was.", "A label such as Sb1 counts that element's sites, in the structure's order.", "The formation energy is relative to rhombohedral Sb and O₂ molecules.", "The gap in r²SCAN is typically 20 to 30% too narrow, by our tests."], "values": {"formation_energy_eV_per_atom": -1.499, "energy_above_hull_meV_per_atom": 0, "cohesive_energy_eV_per_atom": 4.24, "band_gap_eV": 2.82, "gap_is_direct": false, "least_direct_gap_eV": 2.89, "density_g_per_cm3": 6.61, "volume_Å3_per_atom": 12.88, "magnetic_order": "none", "formation_energy_with_spin_orbit_eV_per_atom": -1.485, "band_gap_with_spin_orbit_eV": 2.81, "least_direct_gap_with_spin_orbit_eV": 2.88, "dimensions_of_bonding": 3, "is_polar": false, "nearest_neighbours_Å": {"Sb–O": 1.97}, "neighbours": {"Sb1": "6 O (4 at 1.97 and 2 at 2.02 Å) [SbO₆ octahedron, angles 84 to 96°]", "Sb2": "4 O (2 at 2.03 and 2 at 2.21 Å) [SbO₄, all to one side, with angles of 73, 84, 88 and 148°]", "O1": "3 Sb (1 at 2.02, 1 at 2.03 and 1 at 2.21 Å)", "O2": "2 Sb at 1.97 Å (135° apart)"}, "shortest_distances_of_other_pairs_Å": {"Sb–Sb": 3.4}, "lowest_mixture_of_other_formulas": [{"formula": "Sb4O7", "space_group": "P-1", "share_of_atoms": 0.611, "formation_energy_eV_per_atom": -1.412, "structure_is_by_analogy": true}, {"formula": "Sb2O5", "space_group": "C2/c", "share_of_atoms": 0.389, "formation_energy_eV_per_atom": -1.415}], "energy_above_that_mixture_meV_per_atom": -85}, "measured": ["Measured at an unlisted temperature: a = 12.061 Å, b = 4.836 Å, c = 5.383 Å and β = 104.60° (Basso et al., European Journal of Mineralogy 11, 95, 1999; COD 9005378). The relaxed volume is 1.7% larger. In the measured cell, the relaxed fractional coordinates put every atom within 0.02 Å of its measured place.", "Measured on SbO2 (Pna21): band gap 3.26 eV (powder, UV-vis absorption at room temperature).", "Measured on Sb2O4 (phase not stated): cohesive energy 4.1853 eV per atom (0 K).", "Measured on Sb2O4 (cervantite, Pna21): density 6.64 g/cm³.", "Measured on Sb2O4 (cervantite, Pna21): density 6.5 g/cm³.", "Measured on Sb2O4 (cervantite, Pna21): density 6.64 g/cm³ (synthetic).", "Measured on Sb2O4 (phase not stated): formation enthalpy -213 kcal/mol (298 K).", "Measured on Sb2O4 (phase not stated): formation enthalpy -907.5 kJ/mol (298 K).", "Measured on Sb2O4 (phase not stated): optical gap 2.95 eV (UV spectroscopy).", "Measured: volume 12.66 Å³/atom (diffraction)."], "structure": {"cell": {"a": 12.127, "b": 4.864, "c": 5.406, "beta": 104.21}, "sites": [["Sb", "4c", 0.25, 0.25, 0], ["Sb", "4e", 0, 0.2124, 0.25], ["O", "8f", 0.0938, 0.0876, 0.9657], ["O", "8f", 0.1924, 0.4483, 0.6761]], "relaxed_in": "r²SCAN", "before_relaxation": {"source": "a measured one from the Crystallography Open Database", "space_group": "C2/c", "cell": {"a": 12.061, "b": 4.836, "c": 5.383, "beta": 104.6}, "sites": [["Sb", "4c", 0.25, 0.25, 0], ["Sb", "4e", 0, 0.2149, 0.25], ["O", "8f", 0.0939, 0.0878, 0.9649], ["O", "8f", 0.1918, 0.4483, 0.6746]]}}, "notes_on_the_results": {"notes": ["Through its 6 O, Sb1 shares corners with 8 Sb (Sb–O–Sb 117 to 136°). Through its 4 O, Sb2 shares edges with 2 Sb, and corners with 4 Sb (Sb–O–Sb 117 to 136°).", "Another structure of this formula, a measured one (COD 9012516) in space group Pna2_1, lies 2 meV per atom above the crystal, which counts as a tie, and has nearly the same volume.", "The relaxed crystal is itself among the listed phases, one from the Materials Project, and the Materials Project or the COD lists a sample in its space group.", "No moments survive from a start with parallel spins.", "The band gap is indirect, from a point near k = (0.22, 0.02, 0.11) to a point near k = (0.63, 0, 0.03). At their nearest, the two edges' k-points lie 0.22 Å⁻¹ apart. The least direct gap lies at a point near k = (0.36, 0, 0.08). Here k is in the reciprocal axes of the conventional cell."]}, "run_times": {"relaxation_and_ground_state": ["Our DFT code, r²SCAN single point, 3 runs (12 atoms): from 4 s (48 k-points) to 8 s (240 k-points) on 4 vCPUs (AMD EPYC), summing to 18 s.", "Our DFT code, r²SCAN relaxation (12 atoms, 60 k-points, 8 steps): 8 s on 4 vCPUs (AMD EPYC).", "Our DFT code, r²SCAN single point with band energies (12 atoms, 60 k-points, bands at 134 k-points): 6 s on 16 vCPUs (AMD EPYC).", "Our DFT code, r²SCAN single point with band energies, 2 runs (12 atoms, 60 k-points): 4 s (bands at 10 k-points) and 9 s (bands at 33 k-points) on 4 vCPUs (AMD EPYC).", "Our DFT code, r²SCAN+SOC single point with band energies (12 atoms, 48 k-points, bands at 13 k-points): 7 s on 16 vCPUs (AMD EPYC).", "Together these used 6.1 vCPU-minutes."]}}